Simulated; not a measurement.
{"formula": "C12H17NO2S4", "space_group": "P-1", "property": "spin–orbit splittings at the band edges", "method": {"name": "r²SCAN with spin–orbit coupling", "program": "dft", "known_error": "In our tests on 11 semiconductors with no atom heavier than tellurium, r²SCAN's split-off energies were typically 5% under the measured ones (in Carrier and Wei, arXiv:cond-mat/0403409), while its gaps are usually too narrow, and its spin splittings have had only one test against measurement (Sakano et al., arXiv:1205.3005)."}, "notes": ["The bands, and so the gap, were made self-consistent with spin–orbit coupling, with no atom moved.", "The crystal has an inversion, which with time reversal keeps every level twofold, so no band's spins are split.", "Coordinates of k are in the reciprocal axes of the conventional cell.", "The remaining notes are on the crystal's structure and ground state.", "In a crystal of molecules, the gap in r²SCAN+rVV10 was typically 35 to 45% narrower than by G₀W₀ in our tests."], "values": {"r²SCAN_gap_without_the_coupling_eV": 3.65, "r²SCAN_gap_with_the_coupling_eV": 3.65, "valence_top_at": "near k = (0.46, 0.08, 0.21)", "conduction_bottom_at": "zone-boundary point k = (0, 0.5, 0)", "valence_spin_splitting_meV": 0, "valence_spin_splitting_coefficient_α_eV_Å": 0, "conduction_spin_splitting_meV": 0, "conduction_spin_splitting_coefficient_α_eV_Å": 0}, "structure": {"cell": {"a": 7.292, "b": 8.92, "c": 11.083, "alpha": 99.43, "beta": 90.13, "gamma": 98.43}, "sites": [["C", "2i", -0.0123, 0.2256, 0.4138], ["C", "2i", 0.1604, 0.6403, 0.9026], ["C", "2i", 0.1601, 0.2499, 0.4926], ["C", "2i", 0.1747, 0.211, 0.8645], ["C", "2i", 0.2403, 0.3987, 0.5444], ["C", "2i", 0.2461, 0.1268, 0.5146], ["C", "2i", 0.2872, 0.2387, 0.9832], ["C", "2i", 0.3348, 0.166, 0.2132], ["C", "2i", 0.368, 0.6854, 0.8969], ["C", "2i", 0.4009, 0.424, 0.6163], ["C", "2i", 0.4058, 0.1504, 0.5883], ["C", "2i", 0.4828, 0.2993, 0.6389], ["H", "2i", 0.035, 0.8888, 0.6418], ["H", "2i", -0.005, 0.3113, 0.3534], ["H", "2i", 0.0291, 0.2166, 0.8836], ["H", "2i", 0.1343, 0.7628, 0.53], ["H", "2i", 0.0895, 0.7413, 0.9176], ["H", "2i", 0.1079, 0.5691, 0.8164], ["H", "2i", 0.1284, 0.5738, 0.9761], ["H", "2i", 0.1847, 0.098, 0.8119], ["H", "2i", 0.1785, 0.4959, 0.5252], ["H", "2i", 0.1889, 0.0109, 0.472], ["H", "2i", 0.2226, 0.2982, 0.8087], ["H", "2i", 0.2822, 0.3527, 0.0369], ["H", "2i", 0.2916, 0.0842, 0.2744], ["H", "2i", 0.2966, 0.278, 0.2505], ["H", "2i", 0.4382, 0.585, 0.8699], ["H", "2i", 0.4633, 0.5404, 0.653], ["H", "2i", 0.4707, 0.0541, 0.6062], ["O", "2i", 0.2097, 0.5279, 0.2801], ["O", "2i", 0.2413, 0.8078, 0.2734], ["N", "2i", 0.4073, 0.6246, 0.1241], ["S", "2i", 0.209, 0.0895, 0.0713], ["S", "2i", 0.3238, 0.6676, 0.2586], ["S", "2i", 0.4164, 0.8218, 0.794], ["S", "2i", 0.4664, 0.7691, 0.052]], "relaxed_in": "r²SCAN+rVV10", "starting_structure": "a measured one from the Crystallography Open Database"}, "ground_state": {"method": "r²SCAN+rVV10", "program": "dft", "energy_above_hull_meV_per_atom": 190, "magnetic_order": "none"}, "notes_on_the_results": {"notes": ["Without the coupling, neither edge is a threefold level that lies clear of the other bands, so no split-off energy is given."]}, "run_times": {"this_property": ["r²SCAN single point, 2 runs (72 atoms): 15 s (60 k-points) and 20 s (18 k-points) on 16 vCPUs.", "r²SCAN single point with band energies, 3 runs (72 atoms, 18 k-points): from 16 s (bands at 15 k-points) to 62 s (bands at 65 k-points) on 16 vCPUs, summing to 2.0 min.", "r²SCAN+SOC single point with band energies (72 atoms, 18 k-points, with a search for the band edges over many further k-points): 26 s on 16 vCPUs (AMD EPYC).", "Together these used 49 vCPU-minutes."]}}